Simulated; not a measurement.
{"film": "amorphous Ga–Zn oxide (Ga:Zn = 2:1)", "defect": "none", "method": "Plane-wave PAW DFT in VASP 6.6.1, with the potentials In_d, Ga_d_GW, Zn, O and H, at 450 eV, in a periodic amorphous cell of about 72 metal atoms, made self-consistent at the one k-point (¼, ¼, ¼). Each run begins with a rough one in PBEsol, which in a charged cell gives a BRMIX warning, as it starts from neutral atoms. Every run is a single point at a structure that r²SCAN relaxed in our DFT code, in a cell that a learned potential had quenched. r²SCAN and LAK are meta-GGAs, and HSE06 is a screened hybrid. A quadrupole coupling, as NMR sees it, is C_Q = eQV_zz/h, where V_zz is the largest principal value in size of the electric field gradient at the nucleus, with the atoms at rest and no spin. η is that tensor's asymmetry, from 0 to 1, and near 1 the sign of C_Q means little. Q is 2.85783 for ²H, −25.58 for ¹⁷O, 772 for ¹¹⁵In, 107 for ⁷¹Ga and 122 for ⁶⁷Zn, in mb (Pyykkö, Mol. Phys. 116, 1328, 2018), the last good to 8%. The cores are frozen, so their polarisation is left out. Semicore r²SCAN frees the s and p shells under the metals' d shells, with their _sv_GW potentials at 520 eV. In, Ga and Zn count as bonded to O within 2.65, 2.35 and 2.5 Å, and to H within 2.45, 2.2 and 2.25, and H to O within 1.3.", "film's_making": "The film is modelled by 8 cubic, periodic and stoichiometric cells of 168 atoms, with no surface and no hydrogen of their own. A learned potential cooled each from a melt, at 10 K/ps from 1,900 to 700 K, at no pressure. r²SCAN relaxed the cells to zero pressure, though a cube keeps a shear stress of about 1 GPa, and aged them: it put a vacancy (neutral, and +2) or a proton at each O, or a hydride beside each metal atom, relaxed, undid that and relaxed again, and kept any form that was over 0.04 eV lower with no O–O or metal–metal bond. A wider search can still find lower ones. A sputtered or ALD film isn't made so, and its structure may differ.", "known_errors": "Against PySCF's r²SCAN with all electrons in 11 small molecules, the gradients at In, Ga and Zn were on average 10 to 12% too small with the usual potentials, and 2 to 4% with semicore ones, which free the next s and p shells. With either they were about 4% too small at O, and 3% too large at H. In four cells of amorphous InGaZnO₄, semicore potentials raised In's by 10%, Ga's by 9% and Zn's by 4%. No value here is corrected for that. In five defects' cells with the usual potentials, a cutoff of 600 eV or four k-points moved an element's in r²SCAN by under 1% on average. No larger cell was tried, and no second code has repeated a film.", "lab_check": "Against seven measured couplings of Zn, Ga and O in crystalline oxides and hydroxides, r²SCAN's median miss was 20%, which misses our bar of 15%, LAK's 20% and HSE06's 18%. r²SCAN's were 20 to 26% too small at three Ga, 43% at the one Zn, and up to 17% too large at three O. With semicore potentials, which we tried afterwards, its median miss was 18%. We found none at In or H, or in a film.", "series": "Quadrupole couplings: perfect cells of amorphous Ga–Zn oxide (Ga:Zn = 2:1)", "cell": {"name": "cell 2", "atoms": "Ga48 Zn24 O96", "side_Å": 12.77, "film's_density_g/cm³": 5.08}, "⁷¹Ga": {"columns": "the atom (and its neighbours), its shortest and longest bonds in Å, C_Q in MHz in r²SCAN, LAK, HSE06 and semicore r²SCAN, and η in r²SCAN", "rows": ["0 (4 O) 1.81 1.91 27.8 27.8 28.9 30.4 0.26", "1 (4 O) 1.80 1.94 -27.7 -27.8 -28.9 -30.0 0.79", "2 (5 O) 1.83 2.17 -20.3 -20.5 -21.3 -22.3 0.26", "3 (4 O) 1.80 1.93 -23.4 -23.6 -24.6 -25.9 0.91", "4 (4 O) 1.82 1.98 26.7 27.1 27.6 28.9 0.28", "5 (4 O) 1.81 1.88 -14.6 -14.6 -15.3 -16.4 0.14", "6 (4 O) 1.82 1.88 -13.6 -13.6 -13.9 -15.0 0.33", "7 (4 O) 1.81 1.89 15.6 15.5 16.1 17.4 0.25", "8 (4 O) 1.82 1.87 -16.5 -16.6 -17.3 -18.3 0.73", "9 (4 O) 1.83 1.89 -13.8 -13.8 -14.4 -14.5 0.38", "10 (4 O) 1.80 2.00 23.3 23.7 24.1 24.4 0.49", "11 (5 O) 1.86 1.97 15.1 15.2 15.4 16.4 0.88", "12 (4 O) 1.82 1.93 23.1 23.4 24.0 24.9 0.85", "13 (4 O) 1.85 1.87 12.8 12.7 13.2 13.7 0.34", "14 (4 O) 1.80 1.93 12.9 12.9 13.5 13.9 0.31", "15 (5 O) 1.85 1.99 18.6 18.8 19.3 20.3 0.56", "16 (4 O) 1.80 1.87 -14.9 -14.9 -15.5 -16.4 0.16", "17 (4 O) 1.82 1.86 7.4 7.4 7.8 8.2 0.72", "18 (5 O) 1.88 2.03 -11.9 -12.0 -12.2 -13.2 0.45", "19 (4 O) 1.83 1.90 -15.0 -15.0 -15.8 -16.6 0.47", "20 (4 O) 1.83 1.88 -8.1 -8.1 -8.5 -9.0 0.84", "21 (5 O) 1.87 2.04 9.5 9.5 9.9 10.6 0.88", "22 (4 O) 1.83 1.85 9.4 9.5 9.7 9.8 0.80", "23 (4 O) 1.81 1.91 -18.4 -18.5 -19.2 -20.1 0.66", "24 (4 O) 1.80 1.90 -16.0 -16.1 -16.6 -17.5 0.65", "25 (4 O) 1.82 1.93 25.3 25.4 25.9 27.2 0.45", "26 (4 O) 1.81 1.92 11.4 11.5 12.1 12.5 0.76", "27 (4 O) 1.82 1.90 -12.1 -12.0 -12.6 -13.8 0.59", "28 (4 O) 1.80 1.91 -15.3 -15.3 -15.9 -16.7 0.45", "29 (4 O) 1.79 1.88 19.1 19.2 19.6 20.8 0.22", "30 (4 O) 1.83 1.91 -21.0 -21.2 -22.0 -23.2 0.19", "31 (4 O) 1.82 1.91 22.3 22.4 23.1 24.6 0.04", "32 (4 O) 1.80 1.89 -23.3 -23.4 -24.3 -25.7 0.60", "33 (5 O) 1.87 2.25 11.0 10.9 11.5 11.4 0.75", "34 (6 O) 1.90 2.20 -18.2 -18.2 -18.7 -19.4 0.68", "35 (4 O) 1.81 1.93 22.2 22.3 23.0 24.2 0.27", "36 (5 O) 1.91 1.99 -9.9 -9.9 -10.3 -10.8 0.93", "37 (5 O) 1.87 2.18 13.7 13.8 14.1 14.7 0.94", "38 (5 O) 1.87 2.02 -10.0 -10.1 -10.4 -10.8 0.62", "39 (4 O) 1.82 1.89 19.0 18.9 19.6 20.9 0.38", "40 (4 O) 1.83 1.87 16.1 16.1 16.6 17.6 0.72", "41 (4 O) 1.81 1.87 16.0 16.0 16.9 17.3 0.31", "42 (4 O) 1.83 1.92 33.9 34.0 34.6 37.2 0.50", "43 (4 O) 1.82 1.85 17.5 17.4 18.2 19.1 0.51", "44 (4 O) 1.79 1.89 16.3 16.2 16.9 17.1 0.37", "45 (4 O) 1.83 1.91 -14.4 -14.5 -15.0 -15.8 0.63", "46 (5 O) 1.83 2.07 9.2 9.3 9.5 10.2 0.63", "47 (4 O) 1.80 1.89 -11.0 -10.8 -11.6 -11.9 0.96"], "mean_size_of_C_Q_MHz": {"all": {"r²SCAN": 16.8, "LAK": 16.8, "HSE06": 17.4, "semicore r²SCAN": 18.3}, "the 37 with 4 O": {"r²SCAN": 17.8, "LAK": 17.8, "HSE06": 18.5, "semicore r²SCAN": 19.4}, "the 10 with 5 O": {"r²SCAN": 12.9, "LAK": 13.0, "HSE06": 13.4, "semicore r²SCAN": 14.1}}}, "⁶⁷Zn": {"columns": "the atom (and its neighbours), its shortest and longest bonds in Å, C_Q in MHz in r²SCAN, LAK, HSE06 and semicore r²SCAN, and η in r²SCAN", "rows": ["48 (4 O) 1.84 2.05 31.2 31.5 31.7 32.4 0.33", "49 (4 O) 1.87 2.08 25.5 25.8 25.9 25.6 0.22", "50 (4 O) 1.92 2.01 10.1 10.3 10.4 11.0 0.74", "51 (4 O) 1.91 2.11 21.1 21.6 21.5 21.0 0.27", "52 (4 O) 1.90 2.04 16.3 16.5 16.6 16.7 0.90", "53 (4 O) 1.81 2.16 -42.0 -41.9 -44.7 -43.1 0.27", "54 (4 O) 2.01 2.04 26.3 26.8 26.3 28.1 0.17", "55 (4 O) 1.91 2.02 21.1 21.5 21.4 21.5 0.17", "56 (5 O) 1.99 2.17 -15.4 -15.8 -15.7 -15.6 0.91", "57 (4 O) 1.89 2.06 23.3 23.8 24.0 23.2 0.85", "58 (3 O) 1.84 1.90 61.5 62.2 61.8 63.3 0.21", "59 (4 O) 1.93 2.15 24.9 25.4 25.5 26.2 0.10", "60 (4 O) 1.94 2.01 18.3 18.6 18.4 19.2 0.46", "61 (4 O) 1.88 2.20 25.4 25.9 26.2 26.2 0.20", "62 (4 O) 1.90 2.07 -17.3 -17.5 -18.0 -18.0 0.58", "63 (5 O) 1.91 2.49 -28.1 -28.5 -29.4 -29.0 0.52", "64 (5 O) 1.93 2.15 26.1 26.5 26.0 26.9 0.32", "65 (4 O) 1.93 2.09 51.5 52.6 51.3 54.6 0.13", "66 (5 O) 2.03 2.26 14.0 14.5 14.2 15.3 0.36", "67 (4 O) 1.95 2.11 24.0 24.4 24.3 25.5 0.51", "68 (5 O) 1.92 2.49 20.5 20.8 21.2 21.2 0.65", "69 (4 O) 1.91 2.04 24.7 25.1 24.9 25.4 0.20", "70 (4 O) 1.94 2.03 28.4 28.8 28.7 29.4 0.10", "71 (4 O) 1.99 2.03 8.4 8.8 8.7 9.0 0.88"], "mean_size_of_C_Q_MHz": {"all": {"r²SCAN": 25.2, "LAK": 25.6, "HSE06": 25.7, "semicore r²SCAN": 26.1}, "the 18 with 4 O": {"r²SCAN": 24.4, "LAK": 24.8, "HSE06": 24.9, "semicore r²SCAN": 25.3}, "the 5 with 5 O": {"r²SCAN": 20.8, "LAK": 21.2, "HSE06": 21.3, "semicore r²SCAN": 21.6}}}, "¹⁷O": {"columns": "the atom (and its neighbours), its shortest and longest bonds in Å, C_Q in MHz in r²SCAN, LAK, HSE06 and semicore r²SCAN, and η in r²SCAN", "rows": ["72 (Ga2Zn) 1.87 1.91 5.22 4.91 5.38 5.22 0.47", "73 (Ga2Zn) 1.83 2.05 4.82 4.58 4.98 4.83 0.45", "74 (Ga3) 1.85 2.07 3.89 3.65 4.02 3.91 0.51", "75 (Ga3) 1.85 1.91 6.15 5.73 6.40 6.17 0.44", "76 (Ga2Zn) 1.85 2.05 5.00 4.71 5.16 5.01 0.23", "77 (GaZn3) 1.90 2.08 -2.57 -2.47 -2.66 -2.58 0.97", "78 (GaZn2) 1.82 1.96 6.02 5.64 6.19 6.03 0.42", "79 (Ga2Zn) 1.79 2.17 4.27 3.92 4.49 4.29 0.75", "80 (Ga3) 1.85 2.20 4.64 4.32 4.82 4.65 0.55", "81 (Ga3) 1.85 2.00 4.81 4.52 4.98 4.83 0.33", "82 (GaZn3) 1.80 2.14 -4.36 -4.19 -4.50 -4.37 0.49", "83 (Ga2Zn) 1.80 1.99 6.24 5.90 6.39 6.25 0.22", "84 (GaZn2) 1.80 1.93 5.58 5.21 5.75 5.59 0.41", "85 (Ga2Zn) 1.84 1.97 5.28 5.00 5.44 5.29 0.88", "86 (Ga3) 1.82 2.20 -4.69 -4.46 -4.85 -4.71 0.96", "87 (GaZn2) 1.90 1.95 4.07 3.85 4.19 4.08 0.42", "88 (GaZn3) 1.97 2.26 2.87 2.77 2.93 2.87 0.82", "89 (Ga3) 1.85 1.89 6.25 5.88 6.41 6.27 0.12", "90 (Ga2Zn) 1.84 1.90 5.31 4.83 5.54 5.33 0.56", "91 (GaZn2) 1.82 1.94 5.39 5.00 5.57 5.39 0.13", "92 (Ga2Zn) 1.80 2.02 -4.83 -4.47 -5.05 -4.85 0.76", "93 (Ga3Zn) 1.90 2.16 -1.90 -1.84 -1.97 -1.90 0.88", "94 (GaZn2) 1.83 1.93 5.78 5.30 5.99 5.79 0.36", "95 (Ga2Zn) 1.83 1.93 4.60 4.33 4.70 4.60 0.14", "96 (Ga3) 1.86 1.94 6.08 5.75 6.25 6.10 0.32", "97 (Ga3) 1.84 1.93 5.38 5.03 5.58 5.40 0.51", "98 (GaZn2) 1.84 2.01 4.65 4.31 4.79 4.64 0.63", "99 (Ga2Zn2) 1.86 2.06 -2.50 -2.40 -2.62 -2.53 0.98", "100 (Ga4) 1.89 2.18 3.41 3.30 3.48 3.43 0.52", "101 (Zn3) 1.81 1.91 5.22 4.85 5.37 5.23 0.21", "102 (Ga2Zn2) 1.84 2.15 2.83 2.68 3.00 2.84 0.28", "103 (Ga2Zn2) 1.89 2.15 -3.06 -2.96 -3.19 -3.07 0.66", "104 (Ga2Zn) 1.81 2.04 4.02 3.84 4.12 4.04 0.58", "105 (Ga3) 1.88 1.92 6.18 5.80 6.38 6.20 0.41", "106 (Ga2Zn2) 1.91 2.07 2.58 2.46 2.69 2.59 0.90", "107 (Ga2Zn) 1.83 1.98 4.57 4.27 4.78 4.58 0.27", "108 (Ga2Zn) 1.87 1.90 4.95 4.65 5.06 4.96 0.48", "109 (Ga3) 1.86 1.91 5.28 4.81 5.54 5.30 0.41", "110 (Ga3) 1.83 2.03 6.05 5.80 6.16 6.07 0.47", "111 (Ga3) 1.83 1.89 5.17 4.80 5.38 5.19 0.42", "112 (Ga2Zn) 1.79 2.05 4.97 4.60 5.17 4.98 0.58", "113 (Ga2Zn2) 1.96 2.13 -2.93 -2.72 -3.03 -2.93 0.25", "114 (GaZn2) 1.81 2.06 5.12 4.75 5.27 5.12 0.28", "115 (Ga2Zn) 1.81 2.07 5.35 4.89 5.60 5.36 0.34", "116 (Ga2Zn) 1.82 2.06 5.38 5.06 5.56 5.39 0.86", "117 (Ga2Zn) 1.81 2.00 -3.36 -3.25 -3.45 -3.37 0.96", "118 (GaZn2) 1.80 1.93 5.84 5.44 6.00 5.85 0.10", "119 (Ga3Zn) 1.82 2.25 -3.51 -3.35 -3.62 -3.52 0.77", "120 (Ga3) 1.88 1.94 5.99 5.56 6.25 6.01 0.33", "121 (Ga2Zn) 1.84 2.01 5.41 5.01 5.60 5.41 0.36", "122 (Ga3) 1.83 1.98 5.78 5.34 6.02 5.79 0.38", "123 (Ga3) 1.85 1.96 4.84 4.50 5.07 4.85 0.44", "124 (GaZn2) 1.81 2.01 3.34 3.10 3.50 3.33 0.59", "125 (Ga3) 1.85 1.93 6.30 5.96 6.49 6.32 0.27", "126 (Ga2Zn2) 1.83 2.49 -3.94 -3.75 -4.10 -3.96 0.89", "127 (Ga3) 1.83 1.93 3.59 3.38 3.76 3.61 0.78", "128 (GaZn3) 1.96 2.02 3.30 3.11 3.41 3.29 0.27", "129 (GaZn2) 1.87 1.93 4.71 4.39 4.88 4.72 0.70", "130 (GaZn2) 1.81 1.94 -3.93 -3.75 -4.07 -3.94 0.54", "131 (Ga2Zn) 1.82 1.99 6.26 5.94 6.39 6.27 0.63", "132 (Ga2Zn) 1.82 2.00 5.36 5.03 5.55 5.37 0.39", "133 (Ga3) 1.86 1.91 5.67 5.27 5.91 5.69 0.03", "134 (Ga2) 1.84 1.89 4.55 4.31 4.70 4.57 0.50", "135 (Ga2Zn) 1.81 1.93 5.87 5.41 6.07 5.88 0.30", "136 (GaZn2) 1.83 1.95 5.59 5.37 5.69 5.59 0.39", "137 (Ga2Zn) 1.84 1.95 4.46 4.20 4.59 4.47 0.66", "138 (GaZn2) 1.80 1.93 5.11 4.74 5.30 5.11 0.56", "139 (Ga2Zn) 1.82 1.96 5.12 4.78 5.30 5.13 0.87", "140 (Ga2Zn) 1.81 2.05 -5.07 -4.73 -5.32 -5.09 0.71", "141 (Ga2Zn) 1.81 1.94 5.22 4.99 5.35 5.23 0.38", "142 (Ga2) 1.82 1.83 5.55 5.25 5.71 5.57 0.78", "143 (Ga3) 1.80 2.04 4.72 4.42 4.92 4.74 0.72", "144 (Ga2Zn) 1.85 1.87 4.90 4.61 5.06 4.92 0.17", "145 (Ga3) 1.84 1.88 5.77 5.43 5.93 5.79 0.27", "146 (Ga2Zn) 1.85 2.01 4.84 4.60 4.95 4.85 0.59", "147 (Ga2Zn) 1.85 1.96 5.73 5.34 5.90 5.74 0.55", "148 (Ga3) 1.81 1.97 4.63 4.29 4.81 4.64 0.55", "149 (Ga3) 1.89 1.96 4.36 4.16 4.48 4.36 0.42", "150 (Ga2Zn) 1.80 2.03 3.84 3.63 3.96 3.85 0.65", "151 (Ga2Zn) 1.84 1.98 5.91 5.46 6.13 5.93 0.60", "152 (Ga3) 1.85 1.97 5.13 4.78 5.32 5.14 0.55", "153 (Ga2Zn) 1.83 1.98 5.43 5.09 5.61 5.44 0.68", "154 (Ga2Zn) 1.83 1.95 4.76 4.41 4.94 4.77 0.30", "155 (Ga3) 1.83 1.87 5.55 5.17 5.78 5.57 0.34", "156 (Ga3) 1.86 2.02 3.67 3.46 3.78 3.68 0.85", "157 (GaZn3) 1.80 2.11 -5.03 -4.83 -5.21 -5.04 0.23", "158 (Ga2Zn2) 1.87 2.09 3.49 3.37 3.53 3.50 0.47", "159 (Ga2Zn) 1.85 1.99 5.41 5.12 5.54 5.41 0.43", "160 (Ga3) 1.88 1.91 6.29 5.95 6.49 6.31 0.13", "161 (Ga2Zn2) 1.89 2.20 2.90 2.83 2.95 2.91 0.36", "162 (Ga2Zn2) 1.86 2.49 5.48 5.25 5.58 5.49 0.42", "163 (Ga2Zn) 1.80 1.93 5.47 5.16 5.61 5.48 0.30", "164 (Ga3) 1.86 1.92 5.22 4.92 5.38 5.24 0.60", "165 (Ga2Zn) 1.83 1.94 2.95 2.80 3.05 2.96 0.17", "166 (Ga3) 1.83 1.98 4.39 3.96 4.65 4.40 0.33", "167 (Ga2Zn2) 1.86 2.11 3.51 3.33 3.62 3.52 0.43"], "mean_size_of_C_Q_MHz": {"all": {"r²SCAN": 4.76, "LAK": 4.47, "HSE06": 4.92, "semicore r²SCAN": 4.78}, "the 76 with 3 metals": {"r²SCAN": 5.09, "LAK": 4.77, "HSE06": 5.27, "semicore r²SCAN": 5.1}, "the 18 with 4 metals": {"r²SCAN": 3.34, "LAK": 3.2, "HSE06": 3.45, "semicore r²SCAN": 3.35}}}, "run_times": ["r²SCAN ground state, with core levels and field gradients, in VASP (168 atoms): 451 s on 16 vCPUs (Intel Xeon).", "LAK ground state, with core levels and field gradients, in VASP (168 atoms): 470 s on 16 vCPUs (AMD EPYC).", "HSE06 ground state, with core levels and field gradients, in VASP (168 atoms): 2,456 s on 16 vCPUs (AMD EPYC).", "semicore r²SCAN ground state, with core levels and field gradients, in VASP (168 atoms): 1,819 s on 16 vCPUs (AMD EPYC)."]}